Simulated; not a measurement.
{"formula": "ZrNiAs", "space_group": "Pnma", "property": "relaxed structure and formation energy", "method": {"name": "r²SCAN", "program": "dft", "known_error": "On compounds other than oxides and halides in our tests, it missed measured formation enthalpies by 0.06 eV per atom and volumes by 1.6% on average. Its competing phases and elements may have used any of our builds. Put on one zero, their energies agreed within 0.13 meV per atom in nine of ten, but about one magnetic run in fifty ended in another state."}, "notes": ["A learned potential took the relaxation's first steps, and DFT finished it. No distortion of lower symmetry was looked for, except any that an order of spins or orbitals brings, so the crystal may be unstable against one.", "The hull is built from a list of measured and predicted phases of these elements, in the same method. Most of those were relaxed by a learned potential and then loosely by DFT, which in a few left the potential's cell as it was.", "In our tests the cohesive energies of 22 transition metals missed by 0.4 eV per atom on average, and a compound carries its elements' errors in proportion.", "The states at the Fermi level are averaged over about 0.1 eV.", "The formation energy is relative to ω-Zr (lower in r²SCAN than its usual form), ferromagnetic fcc Ni and black As (not its usual form).", "The relaxed crystal is itself among the listed phases, one from the Materials Project."], "values": {"formation_energy_eV_per_atom": -0.96, "energy_above_hull_meV_per_atom": 2, "cohesive_energy_eV_per_atom": 5.36, "band_gap_eV": 0.0, "states_at_fermi_level_per_eV_per_atom": 0.45, "unenhanced_sommerfeld_coefficient_mJ_per_K2_per_mol_of_atoms": 1.05, "density_g_per_cm3": 8.13, "volume_Å3_per_atom": 15.31, "magnetic_order": "none", "dimensions_of_bonding": 3, "is_polar": false, "nearest_neighbours_Å": {"Ni–As": 2.36, "Zr–As": 2.77}, "neighbours": {"Zr": "5 As (1 at 2.77 and 4 at 2.80 Å), 6 Ni at 2.84 to 2.99 Å and 4 Zr (2 at 3.36 and 2 at 3.37 Å) [1 more As at 3.38 Å]", "Ni": "4 As (2 at 2.36, 1 at 2.46 and 1 at 2.49 Å) and 6 Zr at 2.84 to 2.99 Å", "As": "4 Ni (2 at 2.36, 1 at 2.46 and 1 at 2.49 Å) and 5 Zr (1 at 2.77 and 4 at 2.80 Å)"}, "shortest_distances_of_other_pairs_Å": {"Ni–Ni": 3.1}, "lowest_mixture_of_other_formulas": [{"formula": "Zr2NiAs2", "space_group": "P6_3/mmc", "share_of_atoms": 0.637, "formation_energy_eV_per_atom": -1.142, "structure_is_from": "the Materials Project"}, {"formula": "Zr3Ni7As4", "space_group": "C2/m", "share_of_atoms": 0.275, "formation_energy_eV_per_atom": -0.725, "structure_is_by_analogy": true}, {"formula": "Zr2Ni7", "space_group": "C2/m", "share_of_atoms": 0.088, "formation_energy_eV_per_atom": -0.402, "structure_is_from": "the Materials Project"}], "energy_above_that_mixture_meV_per_atom": 2}, "structure": {"cell": {"a": 6.497, "b": 3.879, "c": 7.29}, "sites": [["Zr", "4c", 0.0117, 0.25, 0.1877], ["Ni", "4c", 0.1655, 0.25, 0.575], ["As", "4c", 0.284, 0.25, 0.8955]], "relaxed_in": "r²SCAN", "before_relaxation": {"source": "a calculated one from the Materials Project", "space_group": "Pnma", "cell": {"a": 6.503, "b": 3.878, "c": 7.286}, "sites": [["Zr", "4c", 0.012, 0.25, 0.1881], ["Ni", "4c", 0.1656, 0.25, 0.5747], ["As", "4c", 0.2837, 0.25, 0.8955]]}}, "notes_on_the_results": {"notes": ["Through its 5 As, Zr shares edges with 6 Zr and 6 Ni, and corners with 8 Zr (Zr–As–Zr 134 to 136°) and 8 Ni. Through its 4 As, Ni shares edges with 6 Zr and 2 Ni, and corners with 8 Zr and 8 Ni (Ni–As–Ni 110 to 125°).", "Another structure of this formula, one from Alexandria in space group Imm2, lies 2 meV per atom below the crystal, which counts as a tie, and its volume is about 3% larger.", "No lower state came from starting with parallel or opposed spins."]}, "run_times": {"relaxation_and_ground_state": ["The learned potential PET-OMat, first guess at the structure, which DFT may not use (12 atoms): 12 s on 4 vCPUs (AMD EPYC).", "r²SCAN single point, 8 runs (12 atoms): from 15 s (200 k-points, light settings) to 43 s (200 k-points, spin-polarised, light settings) on 4 vCPUs (AMD EPYC), summing to 3.3 min.", "r²SCAN single point, 4 runs: from 11 s (12 atoms, 500 k-points) to 26 s (24 atoms, 96 k-points, spin-polarised, light settings) on 16 vCPUs (AMD EPYC), summing to 74 s.", "r²SCAN relaxation (12 atoms, 224 k-points, 6 steps): 13 s on 16 vCPUs (AMD EPYC).", "r²SCAN single point with band energies (12 atoms, 240 k-points, bands at 220 k-points): 14 s on 16 vCPUs (AMD EPYC).", "Together these used 41 vCPU-minutes."]}}